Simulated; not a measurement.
{"formula": "Y2NiPt3Ge4", "space_group": "P-4m2", "property": "plasma frequency and Fermi velocity", "method": {"name": "r²SCAN", "program": "The DFT code and BoltzTraP2 26.3.1", "known_error": "In our tests on 28 metals, its plasma frequencies missed the measured ones by 13% in the median and were mostly too high, most of all in the magnets Fe and FeSn, at 1.7 and 2.6 times the measured."}, "notes": ["BoltzTraP2 interpolated the bands from 720 irreducible k-points. The sums over the Fermi surface are at 300 K, without spin–orbit coupling. The plasma frequency is Drude's, unscreened. All electrons are taken to have one mean free path λ, which isn't calculated. Correlations that make electrons heavier are left out."], "values": {"plasma_frequency_eV": 4.71, "rms_fermi_velocity_1e5_m_per_s": 5.0, "resistivity_times_mean_free_path_1e-16_ohm_m2": 11.9, "lowest_plasma_frequency_eV": 4.09, "highest_plasma_frequency_eV": 4.99, "resistivity_times_mean_free_path_along_best_axis_1e-16_ohm_m2": 10.5, "resistivity_times_mean_free_path_along_worst_axis_1e-16_ohm_m2": 15.9}, "structure": {"cell": {"a": 4.159, "c": 10.34}, "sites": [["Y", "2g", 0, 0.5, 0.2397], ["Ni", "1a", 0, 0, 0], ["Pt", "1b", 0.5, 0.5, 0], ["Pt", "2g", 0, 0.5, 0.6361], ["Ge", "1c", 0.5, 0.5, 0.5], ["Ge", "1d", 0, 0, 0.5], ["Ge", "2g", 0, 0.5, 0.8721]], "relaxed_in": "r²SCAN", "starting_structure": "a calculated one from the Alexandria database"}, "ground_state": {"method": "r²SCAN", "program": "dft", "energy_above_hull_meV_per_atom": 24, "magnetic_order": "none"}, "notes_on_the_results": {"notes": ["The plasma frequency is 4.99 eV in the ab plane and 4.09 along c, with a root mean square of 4.71. On their own k-mesh, these sums have 0.61 states per eV and atom at the Fermi level.", "The resistivity times λ is 10.5 × 10⁻¹⁶ Ω m² in the ab plane and 15.9 along c, with a harmonic mean of 11.9."]}, "run_times": {"this_property": ["r²SCAN single point with band energies (10 atoms, 256 k-points, bands at 50 k-points): 22 s on 4 vCPUs (AMD EPYC).", "r²SCAN single point with band energies, 6 runs (10 atoms, 256 k-points): from 13 s (bands at 126 k-points) to 32 s (bands at 320 k-points) on 16 vCPUs (AMD EPYC), summing to 2.6 min.", "BoltzTraP2, band interpolation and Boltzmann transport, 4 runs (10 atoms, 6 bands): from 6 s (50 irreducible k-points) to 8 s (720 irreducible k-points) on 4 vCPUs (Intel Xeon), summing to 26 s.", "Together these used 45 vCPU-minutes."]}}